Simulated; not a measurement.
{"formula": "Zr2Se2BrCl", "space_group": "Pmm2", "property": "band gap", "method": {"name": "HSE06, without phonons or spin–orbit coupling", "program": "dft", "known_error": "In our tests HSE06 closed several narrow gaps, of up to 0.3 eV, and an optical one of 0.75 eV. A zero can also be false where the real crystal has a lower symmetry."}, "notes": ["The calculation keeps the crystal's symmetry, so it could miss a gap that needs orbitals or charges to order, or atoms to pair."], "values": {"band_gap_eV": 0.0}, "structure": {"cell": {"a": 3.723, "b": 5.279, "c": 7.59}, "sites": [["Zr", "1a", 0, 0, 0], ["Zr", "1d", 0.5, 0.5, 0.2178], ["Se", "1b", 0, 0.5, 0.9581], ["Se", "1c", 0.5, 0, 0.2595], ["Br", "1b", 0, 0.5, 0.4806], ["Cl", "1c", 0.5, 0, 0.7618]], "relaxed_in": "r²SCAN+rVV10", "starting_structure": "a calculated one from the Open Quantum Materials Database"}, "ground_state": {"method": "r²SCAN+rVV10", "program": "dft", "energy_above_hull_meV_per_atom": 9, "band_gap_eV": 0.0, "magnetic_order": "none"}, "run_times": {"this_property": ["HSE06 single point with band energies (6 atoms, 108 k-points, bands at 13 k-points): 39 s on 16 vCPUs (Intel Xeon)."]}}